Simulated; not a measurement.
{"formula": "BaYZn3GaO7", "space_group": "P6_3mc", "property": "Seebeck coefficient against doping and temperature", "of": {"carriers": "holes"}, "method": {"name": "Boltzmann equation at a constant relaxation time, on HSE06's bands with spin–orbit coupling, as our own script fitted them to its levels and r²SCAN's", "program": "The DFT code and BoltzTraP2 26.3.1", "known_error": "In our only tests with gaps over 1 eV in r²SCAN, on three oxides and TiCoSb, whose gaps reach 2.2 eV, it fell short of all 14 measured coefficients, typically by a third. Our checks add no k-points between the lines that a note describes, so a value can occasionally be off by several times what they show, above all where many bands cross near an edge, as in a supercell."}, "notes": ["Each mass is that of one parabolic band with as many holes and the same conductivity or Seebeck coefficient.", "While one sign of carrier conducts, the coefficient depends on how the relaxation time changes with energy, and not on its length. The second set of values has scattering in proportion to the density of states, which in doped crystals missed measurements by more, nearly always falling short, and sometimes had the wrong sign.", "Doping only moves the Fermi level in the static crystal's bands, which is crude at 10²¹ per cm³. Phonon drag and polarons are left out, and whether the crystal can be so doped or so heated isn't calculated.", "The remaining notes are on the crystal's structure and ground state.", "The gap in r²SCAN is typically 20 to 30% too narrow, by our tests."], "caution": "Some of these results are doubtful; see the notes after them.", "structure": {"cell": {"a": 6.336, "c": 10.304}, "sites": [["Ba", "2b", "1/3", "2/3", 0], ["Y", "2b", "1/3", "2/3", 0.3488], ["Zn", "6c", 0.1708, 0.8292, 0.6643], ["Ga", "2a", 0, 0, 0.4137], ["O", "2a", 0, 0, 0.2326], ["O", "6c", 0.1588, 0.8412, 0.4719], ["O", "6c", 0.4929, 0.5071, 0.2144]], "relaxed_in": "r²SCAN", "starting_structure": "a calculated one from the Materials Project"}, "values": {"net_doping_per_cm3": [1e+18, 1e+19, 1e+20, 1e+21], "seebeck_coefficient_microvolt_per_K": {"300 K": [745, 546, 348, 149], "600 K": [799, 601, 402, 204], "900 K": [828, 629, 431, 232]}, "seebeck_coefficient_with_scattering_by_density_of_states_microvolt_per_K": {"300 K": [739, 540, 342, 145], "600 K": [787, 589, 390, 190], "900 K": [812, 614, 415, 215]}, "seebeck_coefficient_by_axis_microvolt_per_K": {"a": {"300 K": [745, 546, 348, 149], "600 K": [797, 599, 400, 201], "900 K": [824, 626, 427, 228]}, "c": {"300 K": [723, 525, 331, null], "600 K": [915, 717, 520, 332], "900 K": [950, 752, 553, 352]}}, "conductivity_over_relaxation_time_1e18_per_ohm_m_s": {"300 K": [0.0099, 0.099, 1.0, 10], "600 K": [0.0096, 0.096, 0.96, 9.4], "900 K": [0.0088, 0.088, 0.87, 8.5]}, "conductivity_over_relaxation_time_by_axis_1e18_per_ohm_m_s": {"a": {"300 K": [0.015, 0.15, 1.5, 15], "600 K": [0.014, 0.14, 1.4, 14], "900 K": [0.013, 0.13, 1.3, 12]}, "c": {"300 K": [0.00032, 0.0032, 0.031, null], "600 K": [0.00047, 0.0047, 0.047, 0.53], "900 K": [0.00076, 0.0076, 0.077, 0.85]}}, "fermi_level_below_the_valence_band_top_eV": {"300 K": [-0.16, -0.1, -0.04, 0.03], "600 K": [-0.37, -0.25, -0.13, 0.0], "900 K": [-0.6, -0.42, -0.24, -0.05]}, "conductivity_mass_in_electron_masses": {"300 K": [2.8, 2.8, 2.8, 2.8], "600 K": [2.9, 2.9, 3.0, 3.0], "900 K": [3.2, 3.2, 3.2, 3.3]}, "seebeck_mass_in_electron_masses": {"300 K": [7.0, 7.0, 6.9, 6.0], "600 K": [5.3, 5.3, 5.3, 4.9], "900 K": [4.4, 4.4, 4.4, 4.2]}, "highest_power_factor_over_relaxation_time_1e10_W_per_m_K2_s": {"300 K": 23, "600 K": 39, "900 K": 46}, "doping_at_that_power_factor_per_cm3": {"300 K": 8e+20, "600 K": 1e+21, "900 K": 1e+21}, "seebeck_coefficient_at_that_power_factor_microvolt_per_K": {"300 K": 172, "600 K": 204, "900 K": 232}, "gap_of_these_bands_eV": 4.02}, "ground_state": {"method": "r²SCAN", "program": "dft", "energy_above_hull_meV_per_atom": 0, "magnetic_order": "none"}, "notes_on_the_results": {"notes": ["The bands are r²SCAN's, corrected by a fit to HSE06's own levels at 34 k-points. Near the edges the fit misses a point that is left out of it by about 1 meV, on average.", "The bands have a gap of 4.02 eV, against a gap of 2.85 eV in r²SCAN with spin–orbit coupling.", "Within 0.3 eV of their top, the valence bands have maxima at Γ (one valley, shared by 4 bands) and at Γ (one valley, 0.14 eV lower).", "The sums count the calculated bands' states within 1.2 eV of the band edges, with BoltzTraP2's limit on the Fermi function's argument (fd._FD_XMAX) set to 60. For the second set, our script finds the mean squared velocity at each energy in bins of 0.005 meV, on up to eight randomly shifted k-meshes.", "BoltzTraP2 interpolated the bands from 108 k-points that symmetry leaves distinct, and misses further points near the edges by about 1 meV. The crystal's lattice planes lie up to 10.3 Å apart, so each k-point near a band edge was put on a line of 16 across the zone, at right angles to those planes. As a check, the sums were repeated with lines of half as many, and with a Fourier series that is smoother from one line to the next, each time with other random shifts. That changes the given tables of Seebeck coefficients and conductivities by 4% or less, with a coefficient's size taken as at least 86 μV/K and at most 500. The values along an axis are null wherever it conducts under 2% as well as the best, since the fit's errors of a few meV can exceed the bands' own dispersion along it.", "The values without an axis are for grains of all orientations side by side. It can conduct under 5% as well along c as it does at best, so the coefficient there is of little use.", "The highest power factor is sought among the dopings of 10¹⁷ to 10²¹ per cm³ that give the coefficient the carriers' own sign, and leave the Fermi level within 0.5 eV of the gap. At 600 and 900 K it is still rising at one of those limits."]}, "run_times": {"this_property": ["r²SCAN+SOC single point with band energies, 5 runs (26 atoms, 48 k-points): from 24 s (bands at 6 k-points) to 40 s (bands at 27 k-points) on 16 vCPUs (AMD EPYC), summing to 2.3 min.", "Gaussian-process model of a hybrid's correction to the bands, 3 runs: 2 s each on 4 vCPUs (AMD EPYC), summing to 6 s.", "HSE06+SOC single point with band energies, 5 runs (26 atoms, 18 k-points, light settings): from 2.5 min to 4.1 min (both of those: bands at 6 k-points) on 32 vCPUs, summing to 15 min.", "r²SCAN+SOC single point with band energies (26 atoms, 48 k-points, bands at 73 k-points): 8.5 min on 16 vCPUs (Intel Xeon).", "BoltzTraP2, band interpolation and Boltzmann transport, 3 runs (26 atoms, 36 bands): from 32 s (68 irreducible k-points) to 45 s (108 irreducible k-points) on 4 vCPUs (AMD EPYC), summing to 1.8 min.", "BoltzTraP2, band interpolation and search for valleys (26 atoms, 36 bands, 41 irreducible k-points): 3 s on 4 vCPUs (AMD EPYC).", "Together these used 11 vCPU-hours."]}}